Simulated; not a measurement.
{"formula": "Tl2GeSe3", "space_group": "P-1", "property": "Bader charges", "method": {"name": "r²SCAN+rVV10, with Bader's analysis of the density", "program": "our DFT code", "known_error": "In our tests on over 100 crystals, our DFT code's and VASP's mean charges of an element differed by 0.01 e in the median, and by about 0.3 e at most, in perchlorates, where our DFT code's match a calculation with all the electrons."}, "notes": ["Sites are numbered by element in the order of the structure's list, and are given only where an element's atoms differ by 0.05 e or more.", "A Bader charge is not an oxidation state: in a salt it's usually smaller, and in an alloy it also counts how the atoms share the space.", "Our own script averages the atoms' charges, and gives any maximum of the density on a bond between two like atoms of a non-metal or metalloid to those atoms.", "The values leave out spin–orbit coupling.", "The remaining notes are on the crystal's structure and ground state.", "The gap in r²SCAN+rVV10 is typically 20 to 30% too narrow, by our tests."], "values": {"mean_charges_e": {"Tl": 0.57, "Ge": 1.0, "Se": -0.72}, "charges_of_unlike_sites_e": {"Se1": -0.67, "Se2": -0.74, "Se3": -0.74}, "mean_basin_volumes_Å3": {"Tl": 31.0, "Ge": 15.2, "Se": 32.3}}, "structure": {"cell": {"a": 6.893, "b": 6.885, "c": 8.728, "alpha": 91.09, "beta": 110.97, "gamma": 113.61}, "sites": [["Tl", "2i", 0.1126, 0.4422, 0.3322], ["Tl", "2i", 0.2503, 0.1778, 0.8938], ["Ge", "2i", 0.4318, 0.0483, 0.3126], ["Se", "2i", 0.2245, 0.9656, 0.4932], ["Se", "2i", 0.2357, 0.7755, 0.0794], ["Se", "2i", 0.4842, 0.6025, 0.7353]], "relaxed_in": "r²SCAN+rVV10", "starting_structure": "a calculated one from the Materials Project"}, "ground_state": {"method": "r²SCAN+rVV10", "program": "our DFT code", "energy_above_hull_meV_per_atom": 0, "magnetic_order": "none"}, "run_times": {"this_property": ["Our DFT code, r²SCAN+rVV10 single point with Bader charges (12 atoms, 120 k-points): 20 s on 16 vCPUs (AMD EPYC)."]}}